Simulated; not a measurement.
{"formula": "Sr2MgTeO6", "space_group": "C2/m", "property": "point defect", "of": {"defect": "Dy on Sr's site"}, "method": {"name": "r²SCAN supercell at one k-point, searched from several starting structures in PBEsol, corrected for its size, and set against HSE06's band edges, with the 4f electrons of Dy held in the core, as many as Dy³⁺ has", "program": "VASP 6.6.1, with our DFT code for the band edges and the permittivity, and pydefect 0.10.1 for the correction", "known_error": "This sort of defect wasn't checked systematically, but donors' levels deeper than 0.1 eV were 0.4 eV from measured ones on average, and anion vacancies' 0.6 eV; any level at which the 4f shell of Dy gains or loses an electron is missing, and so is any charge that needs one; formation energies were 0.5 eV off for Schottky and Frenkel pairs, nearly all in halides, and a like calculation of neutral oxygen vacancies was 0.8 eV off."}, "notes": ["Charges from +1 to −1 were calculated, in a supercell of 60 atoms whose images lie 9.7 Å apart. There, at one mean-value k-point, away from Γ, VASP relaxed eleven defect structures with PBEsol, and then, with r²SCAN, the best at each charge that the defect held. A relaxation stops, often at its first step in the second functional, once it is predicted to gain under 4 meV more in the first or 8 meV in the second, and that gain is counted. One that runs out of steps may have up to 50 meV left. The size correction (after Kumagai and Oba) uses a static permittivity of 12.9 to 15.8 by axis.", "The 4f electrons of Dy are held in the core, so any band edge, level or trapping that they would bring is left out.", "The remaining notes are on the crystal's structure and ground state.", "The gap in r²SCAN is typically 20 to 30% too narrow, by our tests."], "caution": "Some of these results are doubtful; see the notes after them.", "values": {"host_band_gap_eV": 4.58, "stable_charges": [1, 0], "further_charges_may_be_stable": true, "transition_levels": [{"charges": "+1/0", "above_valence_band_eV": null, "below_conduction_band_eV": null}], "formation_energy_with_fermi_level_at_valence_band_top_eV": {"+1": -1.85, "0": null, "-1": 6.68}, "formation_energy_with_fermi_level_in_mid_gap_eV": 0.44, "growth_for_these_energies": {"favours_the_defect": "most", "chemical_potentials_from_elements_at_0_K_eV": {"Dy": -7.19, "Sr": -5.16}, "in_equilibrium_with": ["elemental Te", "solid Mg₃TeO₆ from the Materials Project", "solid Dy₆TeO₁₂ (structure by analogy)"]}, "unpaired_electrons_outside_4f_shells": {"+1": 0, "0": 1}}, "structure": {"cell": {"a": 9.694, "b": 5.596, "c": 5.63, "beta": 125.43}, "sites": [["Sr", "4i", 0.2499, 0, 0.7481], ["Mg", "2a", 0, 0, 0], ["Te", "2d", 0, 0.5, 0.5], ["O", "4i", 0.2594, 0, 0.2133], ["O", "8j", 0.024, 0.2584, 0.2842]], "relaxed_in": "r²SCAN", "starting_structure": "a calculated one from the Materials Project"}, "ground_state": {"method": "r²SCAN", "program": "our DFT code", "energy_above_hull_meV_per_atom": 0, "magnetic_order": "none"}, "notes_on_the_results": {"notes": ["Aligned by the mean electrostatic potential, HSE06's valence-band top lies 0.84 eV below r²SCAN's, and its conduction-band bottom 0.27 eV above r²SCAN's, whose gap is 3.47 eV with the supercell's settings. These values leave out spin–orbit coupling, which hardly changes the ground state's gap. Unless it is said below, a deep level stays put while those edges move, so its depth changes by that edge's shift.", "It isn't known whether the defect can turn negative.", "At a charge of +1, it has 12 O at 2.42 to 3.02 Å, where Sr had 12 O at 2.57 to 3.07 Å. At a charge of 0 the defect has the localised electron. 27% of its orbital is on one Te, with 62% in all on six O nearby. The Te's 6 bonds to O, of 1.91 to 1.95 Å, lengthen by between 0.07 and 0.17 Å.", "The following capture's numbers are only for information, and aren't settled, since the energy of one of its two charges isn't. At a charge of 0 the defect can capture a hole from the valence-band top, which frees 3.82 eV. The atoms then move, by 2.0 amu^½ Å in mass-weighted distance, and give 1.52 eV to phonons, so the emission peaks at 2.30 eV. Of that relaxation, 0.41 eV is the correction for the cell's size, mostly for the ions' polarisation beyond it. The motion and its forces are only those within the cell. By the forces that set off that motion, the phonons' mean energy is 75 meV, and so the Huang–Rhys factor is 20. That makes the band 0.79 eV wide at half its height in the cold, and 0.84 eV at 300 K. The two states' parabolas cross 0.87 eV up, which is the classical barrier to capture without light. Any error in HSE06's gap passes into these energies.", "At a charge of 0 the electron is loosely trapped. In our tests such ones came out up to 1.1 eV deeper than in HSE06, so that charge's energy and levels aren't settled.", "These numbers aren't settled, and are only for information. With the Fermi level at the valence-band top, the formation energy came out at 1.97 eV at a charge of 0. A localised carrier's energy is from an orbital of the distorted cell without it, and moves with its band edge from r²SCAN to HSE06. Counted from the valence-band top, the runs put the level (+1/0) at 3.82 eV.", "O₂ is taken as no richer than at 1000 K and 1 bar, and all else is at 0 K. With the Fermi level less than 1.85 eV above the valence-band top its energy is below zero, so it would form until it had pushed the Fermi level back.", "Only the nearest neighbours are listed, so longer bonds may be left out. HSE06 often makes so wide a gap too narrow, by a few tenths of an eV or, in the widest, by over 2 eV, so levels may lie further from one edge or both than is given, and one just inside the true gap may be missed. The edges' error also passes into the formation energies of charged states, and of those with a shallow or localised carrier."]}, "run_times": {"this_property": ["Our DFT code, r²SCAN single point (10 atoms, 4×4×4 k-mesh): 4 s on 4 vCPUs (Intel Xeon 6975P-C).", "Our DFT code, HSE06 single point with band energies (10 atoms, 48 k-points, bands at 2 k-points): 35 s on 16 vCPUs (AMD EPYC).", "Our DFT code, r²SCAN single point with band energies (10 atoms, 162 k-points, bands at 4 k-points): 7 s on 4 vCPUs (AMD EPYC).", "Our DFT code, r²SCAN DFPT Γ-point phonons, permittivity and Born charges with their ground state (10 atoms, 4×4×4 k-mesh, further k-points of its own for the field's response): 88 s on 4 vCPUs (Intel Xeon Platinum 8488C).", "pydefect, finite-size charge corrections, 15 runs: 2 to 3 s each on 4 vCPUs, summing to 36 s.", "Its runs, timed or not, include those on the perfect crystal, and any on an element, but not those behind its hull of competing phases."]}}